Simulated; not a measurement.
{"subject": "A step of wet etching: the Si–O bond of SiF₃–OSiH₃, attacked in water by OH⁻, with 4 further water molecules", "context": "The cluster is a free molecule that stands for one site of SiO₂, with no lattice to hold it. The etchant is met in TMAH, KOH and ammonia baths. Clusters and etchants are crossed systematically, so this needn't be a workable etch, and one step's rate isn't a film's etch rate.", "cluster_smiles": "F[Si:1](F)(F)[O:2][SiH3]", "etchant_smiles": "[OH-:3]", "numbered_atoms": "1 is the centre, 2 leaves it, and 3 or an atom like it attacks. Protons on N, O, S and halogens are free to move, so the names are of the starting forms.", "total_charge": -1, "method": {"search": "A learned potential (OrbMol-v2), with a correction for the solvent that we fitted to DFT, searched at random for the complexes, intermediates and saddles, with protons passing directly or by way of the other molecules. It kept only paths on which the named etchant breaks the named bond, though a water may bind the centre too, and which leave the cluster's other bonds whole. So an attack by another of the molecules, on another bond or on a capping group may be faster. Most of that search ran on a quicker network that we taught to copy the potential, which then refined the lowest. All structures are closed shells, so no path by way of radicals, or of the solid's own electrons and holes, was searched.", "structures_and_vibrations": "B3LYP-D4 in PySCF, in a C-PCM continuum of water with SMD's radii (but at least 2 Å for metals), then converged the lowest candidates, followed each saddle downhill to both its ends by relaxations in short steps, and gave the vibrations, by differences of its forces. Its basis is def2-SVP on H to F, and def2-TZVP on heavier atoms without the main groups' f functions, with diffuse functions on N, chalcogens and halogens. Every structure, vibration and energy here is from DFT or beyond. ", "energies": "Final energies are single points by PySCF, in the def2-TZVPD basis with density fitting, in SMD's continuum of water at 25 °C, with SMD18's radii for Br and I and at least 2 Å for each metal. Elements past Kr have def2's scalar-relativistic core potentials, and there is no other relativity, no spin–orbit coupling and no counterpoise correction. The second continuum is C-PCM, with 1.2 times the van der Waals radii (1.32 Å for H, and at least 2.4 Å for metals) and no surface tensions. The values in a vacuum are on the same structures. There most ions with two or more negative charges don't bind their last electrons, which only the basis holds in. CCSD(T) is a composite estimate of its basis limit in a vacuum, with ωB97M-V's solvation energy added: Hartree–Fock in quadruple zeta, MP2's correlation extrapolated from triple and quadruple zeta (both by PySCF), and Psi4's DLPNO-CCSD(T) less its local MP2 in triple zeta, with its normal cut-offs, but for a tight one on pairs and looser ones on triples. The bases are jun-cc-pV(n+d)Z for H, B to F and Al to Cl, cc-pwCVnZ for the d block, and aug-cc-pwCVnZ less its highest diffuse shell for the heavier p block, with core potentials from Cu on. The d block's outer cores and the heavier p block's d shells are correlated, and other cores are frozen. On 14 small reactions of ours, the local approximation was 0.014 eV (0.6% of their mean size) from canonical CCSD(T) on average, and at most 0.04 eV (3%), and bound every complex a little too weakly.", "charges_and_bond_orders": "Charges, Wiberg's bond orders (both in intrinsic atomic orbitals) and frontier levels are ωB97M-V's in SMD. Atoms are numbered by their lines in that point's own structure, and angles are in degrees.", "free_energies": "A free energy adds to each method's energy the zero-point and thermal terms of a rigid rotor and harmonic oscillator, with Grimme's free-rotor entropy for soft modes, at 1 mol/L. Each state is the lowest arrangement that was found for it, with no symmetry number or entropy of conformers, so values are for one bond. Changes of conformer and of hydrogen bonds, the moves of protons away from an intermediate's centre or within the reactants' and products' complexes, and a metal's uptake of water are all taken to be fast.", "barriers_and_rates": "The barrier is the largest rise in free energy along the path, from the separate reactants, their complex, or any intermediate that is reached before that rise's top. B3LYP-D4, with estimated thermal terms, judges which minima off the path are so reached. But where such a minimum seemed deep enough to raise the barrier, and its way in lay within about 30 kJ/mol of that top, ωB97M-V at 25 °C settles it for all methods. Every method's barrier is along the path that is lowest by ωB97M-V, which needn't be its own lowest. Rates are Eyring's, with no tunnelling or recrossing. The continuum is that of pure water at 25 °C at every temperature, which is a rough stand-in for a hot or concentrated bath, and its own entropy is counted in the energy. Bringing molecules together costs a gas's entropy here, so a barrier from the separate reactants probably grows too fast with temperature, by roughly 15 kJ/mol in 100 K, and these rates give no reliable activation energy."}, "known_errors": "These calculations missed their check against measurements, in every method. On 31 measured rates of molecules in water, ωB97M-V's barriers are 13 kJ/mol (17%) off on average, which is over a hundredfold in rate. It orders 49 of 53 clearly different pairs of molecules' rates rightly, but its differences are about as far off as the measured ones are large. Against 19 etch rates of Si, Ge and their compounds, each taken as one site's barrier, it's 27 kJ/mol (30%) off, and orders only 16 of 21 clear pairs rightly, so it doesn't predict selectivities. Its 22 activation energies are 30 kJ/mol (51%) too low on average. No molecule tested an oxidation, fluoride's attack on Si, or any bond of Si or Ge but Si–O, and nothing tested HfO₂, ZrO₂, a low-k film or any III–V compound but AlN. For Si–O bonds, ωB97M-V's barriers are 13 kJ/mol (19%) too high on average for four methylsiloxanes with H₃O⁺ and OH⁻, but 30 (30%) too low against six etch rates of silica. Water's own path also runs in such a bath, so a barrier above water's doesn't mean that this etchant slows the step. In our own tests, three new searches in place of the one, with an earlier and less thorough way of following them up, moved 102 barriers by 4 kJ/mol (6%) on average, 13 of them by over 10, and by at most 26. Converging and vibrating the structures again in a triple-zeta basis on every atom moved 21 smaller cases' barriers by 1.2 kJ/mol (1.4%) on average, and by at most 4. The forces leave out the grid's response. Adding it, on a finer grid, moved 34 structures' free energies by 0.3 kJ/mol on average (0.4% of a typical barrier), and by at most 3.", "separate_reactants": {"about": "The zero of every level is the cluster alone at 1 mol/L, and the etchant together with its waters at 1 mol/L, each in the continuum. The etchant's waters are arranged as in a further search, for forms with fewer hydrogen bonds, whose softer vibrations lower the free energy. ", "cluster": {"centre": "Si2", "centre's_charge": 2.16, "centre's_neighbours": [{"atoms": "Si2–O5", "group": "O(Si), which leaves", "length_ang": 1.569, "bond_order": 0.81, "charge": -1.02, "hydrogen_bonds_accepted": 0}, {"atoms": "Si2–F1", "group": "F", "length_ang": 1.585, "bond_order": 0.66, "charge": -0.57, "hydrogen_bonds_accepted": 0, "angle_from_the_leaving_atom": 112}, {"atoms": "Si2–F3", "group": "F", "length_ang": 1.586, "bond_order": 0.66, "charge": -0.57, "hydrogen_bonds_accepted": 0, "angle_from_the_leaving_atom": 112}, {"atoms": "Si2–F4", "group": "F", "length_ang": 1.586, "bond_order": 0.66, "charge": -0.57, "hydrogen_bonds_accepted": 0, "angle_from_the_leaving_atom": 112}], "highest_filled_eV": -11.712, "lowest_empty_eV": 0.612}, "etchant_with_its_waters": {"molecules": "OH⁻ + 4 H₂O", "highest_filled_eV": -9.997}}, "mechanism": "associative: the centre takes a new group, and the bond breaks afterwards", "lowest_path_found": [{"point": "the reactants' complex", "molecules": "Si₂H₃OF₃ + OH⁻ + 4 H₂O", "free_energy_at_25_C_kJ_per_mol": {"ωB97M-V": 36.6, "PBE0-D3(BJ)": 40.6, "r²SCAN-D4": 33.6, "LC-ωPBE-D3(BJ)": 41.7, "CCSD(T)": 44.3, "ωB97M-V in C-PCM": 37.0}, "energy_without_thermal_terms_by_ωB97M-V_kJ_per_mol": -24.1, "centre": "Si2", "centre's_charge": 2.11, "centre's_neighbours": [{"atoms": "Si2–O5", "group": "O(Si), which leaves", "length_ang": 1.582, "bond_order": 0.8, "charge": -1.01, "hydrogen_bonds_accepted": 0}, {"atoms": "Si2–F1", "group": "F", "length_ang": 1.583, "bond_order": 0.66, "charge": -0.56, "hydrogen_bonds_accepted": 0, "angle_from_the_leaving_atom": 116}, {"atoms": "Si2–F3", "group": "F", "length_ang": 1.594, "bond_order": 0.65, "charge": -0.57, "hydrogen_bonds_accepted": 0, "angle_from_the_leaving_atom": 109}, {"atoms": "Si2–F4", "group": "F", "length_ang": 1.589, "bond_order": 0.65, "charge": -0.57, "hydrogen_bonds_accepted": 0, "angle_from_the_leaving_atom": 114}]}, {"point": "held point 1", "what": "No lower saddle was found for this part, in which Si2–O9 forms and H18 moves from O9 to O11. In its place this is the structure relaxed with Si2–O9 held apart, from which DFT falls to the bonded side when it's let go.", "force_left_on_that_bond_eV_per_ang": 0.09, "free_energy_at_25_C_kJ_per_mol": {"ωB97M-V": 35.3, "PBE0-D3(BJ)": 36.1, "r²SCAN-D4": 31.3, "LC-ωPBE-D3(BJ)": 39.0, "CCSD(T)": 41.3, "ωB97M-V in C-PCM": 34.3}, "energy_without_thermal_terms_by_ωB97M-V_kJ_per_mol": -25.2, "note": "By ωB97M-V, with the thermal terms, it lies under a neighbouring minimum, and so is no barrier from that side.", "centre": "Si2", "centre's_charge": 2.13, "centre's_neighbours": [{"atoms": "Si2–O5", "group": "O(Si), which leaves", "length_ang": 1.574, "bond_order": 0.81, "charge": -1.02, "hydrogen_bonds_accepted": 0}, {"atoms": "Si2–F1", "group": "F", "length_ang": 1.583, "bond_order": 0.66, "charge": -0.56, "hydrogen_bonds_accepted": 0, "angle_from_the_leaving_atom": 114}, {"atoms": "Si2–F3", "group": "F", "length_ang": 1.588, "bond_order": 0.66, "charge": -0.57, "hydrogen_bonds_accepted": 0, "angle_from_the_leaving_atom": 110}, {"atoms": "Si2–F4", "group": "F", "length_ang": 1.586, "bond_order": 0.66, "charge": -0.57, "hydrogen_bonds_accepted": 0, "angle_from_the_leaving_atom": 113}, {"atoms": "Si2–O9", "group": "OH₂", "length_ang": 3.367, "bond_order": 0, "charge": -0.81, "hydrogen_bonds_accepted": 1, "angle_from_the_leaving_atom": 69}]}, {"point": "intermediate 1", "what": "an adduct", "molecules": "Si₂H₄O₂F₃⁻ + 4 H₂O", "free_energy_at_25_C_kJ_per_mol": {"ωB97M-V": -76.4, "PBE0-D3(BJ)": -69.4, "r²SCAN-D4": -73.1, "LC-ωPBE-D3(BJ)": -72.4, "CCSD(T)": -65.1, "ωB97M-V in C-PCM": -80.3}, "energy_without_thermal_terms_by_ωB97M-V_kJ_per_mol": -156.9, "centre": "Si2", "centre's_charge": 1.99, "centre's_neighbours": [{"atoms": "Si2–O5", "group": "O(Si), which leaves", "length_ang": 1.662, "bond_order": 0.67, "charge": -1.03, "hydrogen_bonds_accepted": 0}, {"atoms": "Si2–F1", "group": "F", "length_ang": 1.724, "bond_order": 0.48, "charge": -0.63, "hydrogen_bonds_accepted": 1, "angle_from_the_leaving_atom": 90}, {"atoms": "Si2–F3", "group": "F", "length_ang": 1.643, "bond_order": 0.59, "charge": -0.6, "hydrogen_bonds_accepted": 0, "angle_from_the_leaving_atom": 119}, {"atoms": "Si2–F4", "group": "F", "length_ang": 1.71, "bond_order": 0.49, "charge": -0.65, "hydrogen_bonds_accepted": 0, "angle_from_the_leaving_atom": 92}, {"atoms": "Si2–O8", "group": "OH", "length_ang": 1.664, "bond_order": 0.71, "charge": -0.9, "hydrogen_bonds_accepted": 1, "angle_from_the_leaving_atom": 121}]}, {"point": "saddle 1", "what": "Between the two ends of its descents, Si2–O9 forms.", "unstable_mode_per_cm": "46i", "that_mode_mostly_changes": ["Si2–O9"], "free_energy_at_25_C_kJ_per_mol": {"ωB97M-V": -45.0, "PBE0-D3(BJ)": -31.6, "r²SCAN-D4": -39.2, "LC-ωPBE-D3(BJ)": -37.6, "CCSD(T)": -31.1, "ωB97M-V in C-PCM": -50.4}, "energy_without_thermal_terms_by_ωB97M-V_kJ_per_mol": -121.4, "centre": "Si2", "centre's_charge": 1.96, "centre's_neighbours": [{"atoms": "Si2–O5", "group": "O(Si), which leaves", "length_ang": 1.679, "bond_order": 0.63, "charge": -1.03, "hydrogen_bonds_accepted": 0}, {"atoms": "Si2–F1", "group": "F", "length_ang": 1.681, "bond_order": 0.53, "charge": -0.64, "hydrogen_bonds_accepted": 0, "angle_from_the_leaving_atom": 99}, {"atoms": "Si2–F3", "group": "F", "length_ang": 1.675, "bond_order": 0.55, "charge": -0.63, "hydrogen_bonds_accepted": 0, "angle_from_the_leaving_atom": 98}, {"atoms": "Si2–F4", "group": "F", "length_ang": 1.699, "bond_order": 0.51, "charge": -0.63, "hydrogen_bonds_accepted": 0, "angle_from_the_leaving_atom": 98}, {"atoms": "Si2–O7", "group": "OH", "length_ang": 1.717, "bond_order": 0.61, "charge": -0.88, "hydrogen_bonds_accepted": 1, "angle_from_the_leaving_atom": 103}, {"atoms": "Si2–O9", "group": "OH₂", "length_ang": 2.505, "bond_order": 0.14, "charge": -0.72, "hydrogen_bonds_accepted": 1, "angle_from_the_leaving_atom": 176}]}, {"point": "intermediate 2", "what": "an adduct", "molecules": "Si₂H₆O₃F₃⁻ + 3 H₂O", "free_energy_at_25_C_kJ_per_mol": {"ωB97M-V": -47.5, "PBE0-D3(BJ)": -35.0, "r²SCAN-D4": -43.9, "LC-ωPBE-D3(BJ)": -42.6, "CCSD(T)": -31.6, "ωB97M-V in C-PCM": -53.0}, "energy_without_thermal_terms_by_ωB97M-V_kJ_per_mol": -137.7, "centre": "Si2", "centre's_charge": 1.93, "centre's_neighbours": [{"atoms": "Si2–O5", "group": "O(Si), which leaves", "length_ang": 1.751, "bond_order": 0.54, "charge": -1.01, "hydrogen_bonds_accepted": 1}, {"atoms": "Si2–F1", "group": "F", "length_ang": 1.694, "bond_order": 0.51, "charge": -0.65, "hydrogen_bonds_accepted": 0, "angle_from_the_leaving_atom": 90}, {"atoms": "Si2–F3", "group": "F", "length_ang": 1.695, "bond_order": 0.52, "charge": -0.65, "hydrogen_bonds_accepted": 0, "angle_from_the_leaving_atom": 94}, {"atoms": "Si2–F4", "group": "F", "length_ang": 1.711, "bond_order": 0.51, "charge": -0.65, "hydrogen_bonds_accepted": 0, "angle_from_the_leaving_atom": 175}, {"atoms": "Si2–O7", "group": "OH", "length_ang": 1.751, "bond_order": 0.56, "charge": -0.9, "hydrogen_bonds_accepted": 1, "angle_from_the_leaving_atom": 90}, {"atoms": "Si2–O10", "group": "OH₂", "length_ang": 1.954, "bond_order": 0.36, "charge": -0.71, "hydrogen_bonds_accepted": 0, "angle_from_the_leaving_atom": 89}]}, {"point": "saddle 2", "what": "Between the two ends of its descents, H22 moves from O11 to O9 and H23 moves from O10 to O11.", "unstable_mode_per_cm": "724i", "that_mode_mostly_changes": ["O9–H22", "O11–H22"], "free_energy_at_25_C_kJ_per_mol": {"ωB97M-V": -12.3, "PBE0-D3(BJ)": -9.5, "r²SCAN-D4": -23.5, "LC-ωPBE-D3(BJ)": -13.5, "CCSD(T)": 12.0, "ωB97M-V in C-PCM": -16.1}, "energy_without_thermal_terms_by_ωB97M-V_kJ_per_mol": -92.6, "note": "By ωB97M-V, with the thermal terms, it lies under a neighbouring minimum, and so is no barrier from that side.", "centre": "Si2", "centre's_charge": 1.92, "centre's_neighbours": [{"atoms": "Si2–O5", "group": "O(Si), which leaves", "length_ang": 1.792, "bond_order": 0.5, "charge": -1.0, "hydrogen_bonds_accepted": 1}, {"atoms": "Si2–F1", "group": "F", "length_ang": 1.725, "bond_order": 0.49, "charge": -0.66, "hydrogen_bonds_accepted": 0, "angle_from_the_leaving_atom": 91}, {"atoms": "Si2–F3", "group": "F", "length_ang": 1.733, "bond_order": 0.48, "charge": -0.65, "hydrogen_bonds_accepted": 0, "angle_from_the_leaving_atom": 89}, {"atoms": "Si2–F4", "group": "F", "length_ang": 1.729, "bond_order": 0.49, "charge": -0.66, "hydrogen_bonds_accepted": 0, "angle_from_the_leaving_atom": 177}, {"atoms": "Si2–O7", "group": "OH", "length_ang": 1.758, "bond_order": 0.55, "charge": -0.9, "hydrogen_bonds_accepted": 1, "angle_from_the_leaving_atom": 90}, {"atoms": "Si2–O10", "group": "OH", "length_ang": 1.796, "bond_order": 0.51, "charge": -0.85, "hydrogen_bonds_accepted": 1, "angle_from_the_leaving_atom": 92}], "other_changing_bonds": [{"atoms": "O9–H22", "length_ang": 1.218, "bond_order": 0.41}, {"atoms": "O10–H23", "length_ang": 1.412, "bond_order": 0.26}, {"atoms": "O11–H22", "length_ang": 1.201, "bond_order": 0.43}, {"atoms": "O11–H23", "length_ang": 1.07, "bond_order": 0.58}]}, {"point": "intermediate 3", "what": "an adduct", "molecules": "Si₂H₅O₃F₃²⁻ + H₃O⁺ + 2 H₂O", "free_energy_at_25_C_kJ_per_mol": {"ωB97M-V": -10.6, "PBE0-D3(BJ)": -5.5, "r²SCAN-D4": -17.4, "LC-ωPBE-D3(BJ)": -10.0, "CCSD(T)": 11.8, "ωB97M-V in C-PCM": -13.9}, "energy_without_thermal_terms_by_ωB97M-V_kJ_per_mol": -98.4, "centre": "Si2", "centre's_charge": 1.91, "centre's_neighbours": [{"atoms": "Si2–O5", "group": "O(Si), which leaves", "length_ang": 1.817, "bond_order": 0.47, "charge": -0.97, "hydrogen_bonds_accepted": 1}, {"atoms": "Si2–F1", "group": "F", "length_ang": 1.724, "bond_order": 0.49, "charge": -0.66, "hydrogen_bonds_accepted": 0, "angle_from_the_leaving_atom": 89}, {"atoms": "Si2–F3", "group": "F", "length_ang": 1.734, "bond_order": 0.47, "charge": -0.64, "hydrogen_bonds_accepted": 0, "angle_from_the_leaving_atom": 89}, {"atoms": "Si2–F4", "group": "F", "length_ang": 1.725, "bond_order": 0.49, "charge": -0.66, "hydrogen_bonds_accepted": 0, "angle_from_the_leaving_atom": 177}, {"atoms": "Si2–O7", "group": "OH", "length_ang": 1.779, "bond_order": 0.54, "charge": -0.9, "hydrogen_bonds_accepted": 1, "angle_from_the_leaving_atom": 92}, {"atoms": "Si2–O10", "group": "OH", "length_ang": 1.756, "bond_order": 0.56, "charge": -0.9, "hydrogen_bonds_accepted": 1, "angle_from_the_leaving_atom": 90}]}, {"point": "saddle 3", "what": "Between the two ends of its descents, H19 moves from O9 to O5.", "unstable_mode_per_cm": "545i", "that_mode_mostly_changes": ["O5–H19", "O9–H19"], "free_energy_at_25_C_kJ_per_mol": {"ωB97M-V": -17.8, "PBE0-D3(BJ)": -12.5, "r²SCAN-D4": -24.2, "LC-ωPBE-D3(BJ)": -17.3, "CCSD(T)": 4.1, "ωB97M-V in C-PCM": -23.1}, "energy_without_thermal_terms_by_ωB97M-V_kJ_per_mol": -98.9, "note": "By ωB97M-V, with the thermal terms, it lies under a neighbouring minimum, and so is no barrier from that side.", "centre": "Si2", "centre's_charge": 1.92, "centre's_neighbours": [{"atoms": "Si2–O5", "group": "O(Si), which leaves", "length_ang": 1.854, "bond_order": 0.43, "charge": -0.92, "hydrogen_bonds_accepted": 1}, {"atoms": "Si2–F1", "group": "F", "length_ang": 1.731, "bond_order": 0.48, "charge": -0.64, "hydrogen_bonds_accepted": 0, "angle_from_the_leaving_atom": 86}, {"atoms": "Si2–F3", "group": "F", "length_ang": 1.722, "bond_order": 0.49, "charge": -0.66, "hydrogen_bonds_accepted": 0, "angle_from_the_leaving_atom": 89}, {"atoms": "Si2–F4", "group": "F", "length_ang": 1.715, "bond_order": 0.5, "charge": -0.66, "hydrogen_bonds_accepted": 0, "angle_from_the_leaving_atom": 175}, {"atoms": "Si2–O7", "group": "OH", "length_ang": 1.761, "bond_order": 0.56, "charge": -0.9, "hydrogen_bonds_accepted": 1, "angle_from_the_leaving_atom": 92}, {"atoms": "Si2–O10", "group": "OH", "length_ang": 1.755, "bond_order": 0.56, "charge": -0.9, "hydrogen_bonds_accepted": 1, "angle_from_the_leaving_atom": 89}], "other_changing_bonds": [{"atoms": "O5–H19", "length_ang": 1.244, "bond_order": 0.38}, {"atoms": "O9–H19", "length_ang": 1.178, "bond_order": 0.45}]}, {"point": "intermediate 4", "what": "an adduct", "molecules": "Si₂H₆O₃F₃⁻ + 3 H₂O", "free_energy_at_25_C_kJ_per_mol": {"ωB97M-V": -29.2, "PBE0-D3(BJ)": -17.9, "r²SCAN-D4": -26.8, "LC-ωPBE-D3(BJ)": -24.5, "CCSD(T)": -11.6, "ωB97M-V in C-PCM": -35.3}, "energy_without_thermal_terms_by_ωB97M-V_kJ_per_mol": -117.3, "centre": "Si2", "centre's_charge": 1.94, "centre's_neighbours": [{"atoms": "Si2–O5", "group": "OH(Si), which leaves", "length_ang": 2.013, "bond_order": 0.32, "charge": -0.84, "hydrogen_bonds_accepted": 0}, {"atoms": "Si2–F1", "group": "F", "length_ang": 1.694, "bond_order": 0.51, "charge": -0.65, "hydrogen_bonds_accepted": 0, "angle_from_the_leaving_atom": 85}, {"atoms": "Si2–F3", "group": "F", "length_ang": 1.716, "bond_order": 0.49, "charge": -0.63, "hydrogen_bonds_accepted": 0, "angle_from_the_leaving_atom": 82}, {"atoms": "Si2–F4", "group": "F", "length_ang": 1.692, "bond_order": 0.52, "charge": -0.65, "hydrogen_bonds_accepted": 0, "angle_from_the_leaving_atom": 173}, {"atoms": "Si2–O7", "group": "OH", "length_ang": 1.747, "bond_order": 0.58, "charge": -0.91, "hydrogen_bonds_accepted": 1, "angle_from_the_leaving_atom": 88}, {"atoms": "Si2–O10", "group": "OH", "length_ang": 1.73, "bond_order": 0.59, "charge": -0.9, "hydrogen_bonds_accepted": 1, "angle_from_the_leaving_atom": 90}]}, {"point": "saddle 4", "what": "Between the two ends of its descents, Si2–O5 breaks.", "unstable_mode_per_cm": "81i", "that_mode_mostly_changes": ["Si2–O5"], "free_energy_at_25_C_kJ_per_mol": {"ωB97M-V": -26.3, "PBE0-D3(BJ)": -13.2, "r²SCAN-D4": -21.1, "LC-ωPBE-D3(BJ)": -18.4, "CCSD(T)": -9.7, "ωB97M-V in C-PCM": -30.6}, "energy_without_thermal_terms_by_ωB97M-V_kJ_per_mol": -112.5, "centre": "Si2", "centre's_charge": 1.96, "centre's_neighbours": [{"atoms": "Si2–O5", "group": "OH(Si), which leaves", "length_ang": 2.334, "bond_order": 0.18, "charge": -0.87, "hydrogen_bonds_accepted": 0}, {"atoms": "Si2–F1", "group": "F", "length_ang": 1.666, "bond_order": 0.55, "charge": -0.63, "hydrogen_bonds_accepted": 0, "angle_from_the_leaving_atom": 180}, {"atoms": "Si2–F3", "group": "F", "length_ang": 1.714, "bond_order": 0.48, "charge": -0.62, "hydrogen_bonds_accepted": 1, "angle_from_the_leaving_atom": 85}, {"atoms": "Si2–F4", "group": "F", "length_ang": 1.688, "bond_order": 0.51, "charge": -0.64, "hydrogen_bonds_accepted": 0, "angle_from_the_leaving_atom": 84}, {"atoms": "Si2–O7", "group": "OH", "length_ang": 1.708, "bond_order": 0.64, "charge": -0.92, "hydrogen_bonds_accepted": 0, "angle_from_the_leaving_atom": 81}, {"atoms": "Si2–O10", "group": "OH", "length_ang": 1.718, "bond_order": 0.62, "charge": -0.88, "hydrogen_bonds_accepted": 1, "angle_from_the_leaving_atom": 82}]}, {"point": "the products' complex", "molecules": "SiH₂O₂F₃⁻ + SiH₄O + 3 H₂O", "free_energy_at_25_C_kJ_per_mol": {"ωB97M-V": -64.3, "PBE0-D3(BJ)": -58.3, "r²SCAN-D4": -61.9, "LC-ωPBE-D3(BJ)": -59.0, "CCSD(T)": -55.4, "ωB97M-V in C-PCM": -69.1}, "energy_without_thermal_terms_by_ωB97M-V_kJ_per_mol": -143.7, "centre": "Si2", "centre's_charge": 1.99, "centre's_neighbours": [{"atoms": "Si2–O5", "group": "OH(Si), which leaves", "length_ang": 3.734, "bond_order": 0, "charge": -0.91, "hydrogen_bonds_accepted": 1}, {"atoms": "Si2–F1", "group": "F", "length_ang": 1.692, "bond_order": 0.5, "charge": -0.65, "hydrogen_bonds_accepted": 0}, {"atoms": "Si2–F3", "group": "F", "length_ang": 1.745, "bond_order": 0.47, "charge": -0.63, "hydrogen_bonds_accepted": 1}, {"atoms": "Si2–F4", "group": "F", "length_ang": 1.645, "bond_order": 0.58, "charge": -0.61, "hydrogen_bonds_accepted": 0}, {"atoms": "Si2–O7", "group": "OH", "length_ang": 1.664, "bond_order": 0.69, "charge": -0.89, "hydrogen_bonds_accepted": 1}, {"atoms": "Si2–O10", "group": "OH", "length_ang": 1.666, "bond_order": 0.72, "charge": -0.93, "hydrogen_bonds_accepted": 0}]}], "barrier": {"at_25_C_kJ_per_mol": {"ωB97M-V": 65.8, "PBE0-D3(BJ)": 64.0, "r²SCAN-D4": 55.8, "LC-ωPBE-D3(BJ)": 62.3, "CCSD(T)": 77.1, "ωB97M-V in C-PCM": 66.4}, "range_over_the_methods_kJ_per_mol": 21.3, "that_range_as_percent_of_ωB97M-V's_barrier": 32, "by_ωB97M-V_it_runs": "from intermediate 1 to intermediate 3", "its_parts_by_ωB97M-V_kJ_per_mol": {"energy_in_a_vacuum": 100.2, "the_continuum": -41.6, "zero_point_energy": -1.5, "thermal_enthalpy": -6.3, "minus_T_times_entropy": 15.0}, "the_same_rise_by_the_structures'_B3LYP-D4_kJ_per_mol": 60.7}, "rates": [{"celsius": 25, "barrier_by_ωB97M-V_kJ_per_mol": 65.8, "log10_of_the_rate_per_second_with_1_mol_per_L_of_etchant": {"ωB97M-V": 1.3, "PBE0-D3(BJ)": 1.6, "r²SCAN-D4": 3.0, "LC-ωPBE-D3(BJ)": 1.9, "CCSD(T)": -0.7, "ωB97M-V in C-PCM": 1.2}}, {"celsius": 80, "barrier_by_ωB97M-V_kJ_per_mol": 68.0, "log10_of_the_rate_per_second_with_1_mol_per_L_of_etchant": {"ωB97M-V": 2.8, "PBE0-D3(BJ)": 3.1, "r²SCAN-D4": 4.3, "LC-ωPBE-D3(BJ)": 3.3, "CCSD(T)": 1.1, "ωB97M-V in C-PCM": 2.7}}], "another_path": {"mechanism": "associative: the centre takes a new group, and the bond breaks afterwards", "points": ["the reactants' complex", {"point": "held point 2", "what": "No lower saddle was found for this part, in which Si2–O9 forms. In its place this is the structure relaxed with Si2–O9 held apart, from which DFT falls to the bonded side when it's let go.", "force_left_on_that_bond_eV_per_ang": 0.08, "free_energy_at_25_C_kJ_per_mol": {"ωB97M-V": 34.9, "PBE0-D3(BJ)": 36.1, "r²SCAN-D4": 31.1, "LC-ωPBE-D3(BJ)": 40.2, "CCSD(T)": 41.8, "ωB97M-V in C-PCM": 32.6}, "energy_without_thermal_terms_by_ωB97M-V_kJ_per_mol": -25.3, "note": "By ωB97M-V, with the thermal terms, it lies under a neighbouring minimum, and so is no barrier from that side.", "centre": "Si2", "centre's_charge": 2.12, "centre's_neighbours": [{"atoms": "Si2–O5", "group": "O(Si), which leaves", "length_ang": 1.577, "bond_order": 0.81, "charge": -1.02, "hydrogen_bonds_accepted": 0}, {"atoms": "Si2–F1", "group": "F", "length_ang": 1.583, "bond_order": 0.66, "charge": -0.56, "hydrogen_bonds_accepted": 0, "angle_from_the_leaving_atom": 113}, {"atoms": "Si2–F3", "group": "F", "length_ang": 1.588, "bond_order": 0.66, "charge": -0.57, "hydrogen_bonds_accepted": 0, "angle_from_the_leaving_atom": 110}, {"atoms": "Si2–F4", "group": "F", "length_ang": 1.584, "bond_order": 0.66, "charge": -0.56, "hydrogen_bonds_accepted": 0, "angle_from_the_leaving_atom": 113}, {"atoms": "Si2–O9", "group": "OH₂", "length_ang": 3.367, "bond_order": 0, "charge": -0.84, "hydrogen_bonds_accepted": 0, "angle_from_the_leaving_atom": 71}]}, {"point": "intermediate 5", "what": "an adduct", "molecules": "Si₂H₅O₂F₃ + OH⁻ + 3 H₂O", "free_energy_at_25_C_kJ_per_mol": {"ωB97M-V": 11.9, "PBE0-D3(BJ)": 8.0, "r²SCAN-D4": 1.2, "LC-ωPBE-D3(BJ)": 11.6, "CCSD(T)": 24.2, "ωB97M-V in C-PCM": 5.7}, "energy_without_thermal_terms_by_ωB97M-V_kJ_per_mol": -60.3, "centre": "Si2", "centre's_charge": 2.03, "centre's_neighbours": [{"atoms": "Si2–O5", "group": "O(Si), which leaves", "length_ang": 1.641, "bond_order": 0.7, "charge": -1.03, "hydrogen_bonds_accepted": 0}, {"atoms": "Si2–F1", "group": "F", "length_ang": 1.629, "bond_order": 0.6, "charge": -0.6, "hydrogen_bonds_accepted": 0, "angle_from_the_leaving_atom": 125}, {"atoms": "Si2–F3", "group": "F", "length_ang": 1.684, "bond_order": 0.54, "charge": -0.62, "hydrogen_bonds_accepted": 0, "angle_from_the_leaving_atom": 93}, {"atoms": "Si2–F4", "group": "F", "length_ang": 1.638, "bond_order": 0.59, "charge": -0.58, "hydrogen_bonds_accepted": 1, "angle_from_the_leaving_atom": 120}, {"atoms": "Si2–O10", "group": "OH₂", "length_ang": 1.809, "bond_order": 0.47, "charge": -0.74, "hydrogen_bonds_accepted": 0, "angle_from_the_leaving_atom": 88}]}, {"point": "saddle 5", "what": "Between the two ends of its descents, H17 moves from O7 to O8 and H20 moves from O10 to O7.", "unstable_mode_per_cm": "550i", "that_mode_mostly_changes": ["O8–H17", "O7–H17", "O7–H20"], "free_energy_at_25_C_kJ_per_mol": {"ωB97M-V": 5.9, "PBE0-D3(BJ)": 0.1, "r²SCAN-D4": -8.2, "LC-ωPBE-D3(BJ)": 4.2, "CCSD(T)": 19.2, "ωB97M-V in C-PCM": -1.0}, "energy_without_thermal_terms_by_ωB97M-V_kJ_per_mol": -57.4, "note": "By ωB97M-V, with the thermal terms, it lies under a neighbouring minimum, and so is no barrier from that side.", "centre": "Si2", "centre's_charge": 2.02, "centre's_neighbours": [{"atoms": "Si2–O5", "group": "O(Si), which leaves", "length_ang": 1.644, "bond_order": 0.7, "charge": -1.03, "hydrogen_bonds_accepted": 0}, {"atoms": "Si2–F1", "group": "F", "length_ang": 1.633, "bond_order": 0.6, "charge": -0.6, "hydrogen_bonds_accepted": 0, "angle_from_the_leaving_atom": 124}, {"atoms": "Si2–F3", "group": "F", "length_ang": 1.69, "bond_order": 0.53, "charge": -0.63, "hydrogen_bonds_accepted": 0, "angle_from_the_leaving_atom": 93}, {"atoms": "Si2–F4", "group": "F", "length_ang": 1.642, "bond_order": 0.58, "charge": -0.59, "hydrogen_bonds_accepted": 1, "angle_from_the_leaving_atom": 120}, {"atoms": "Si2–O10", "group": "OH₂", "length_ang": 1.79, "bond_order": 0.5, "charge": -0.76, "hydrogen_bonds_accepted": 0, "angle_from_the_leaving_atom": 89}], "other_changing_bonds": [{"atoms": "O7–H17", "length_ang": 1.124, "bond_order": 0.52}, {"atoms": "O7–H20", "length_ang": 1.363, "bond_order": 0.3}, {"atoms": "O8–H17", "length_ang": 1.324, "bond_order": 0.34}, {"atoms": "O10–H20", "length_ang": 1.098, "bond_order": 0.54}], "other_imaginary_modes_counted_as_real_per_cm": ["11i"]}, "intermediate 1", "saddle 1", "intermediate 2", "saddle 2", "intermediate 3", "saddle 3", "intermediate 4", "saddle 4", "the products' complex"], "barrier_at_25_C_kJ_per_mol": {"ωB97M-V": 65.8, "PBE0-D3(BJ)": 64.0, "r²SCAN-D4": 55.8, "LC-ωPBE-D3(BJ)": 62.3, "CCSD(T)": 77.1, "ωB97M-V in C-PCM": 66.4}}, "net_reaction": {"about": "That bond's reaction with the neutral reagent, between separate molecules in the continuum with no explicit water, each at 1 mol/L but for water, which is pure. Against eight measured equilibria, ωB97M-V's net reactions are 28 kJ/mol (109%) too favourable for the four in which HF replaces a borate's OH, and 6 (47%) off on average for the rest.", "smiles": "F[Si](F)(F)O[SiH3] + O >> O[SiH3] + O[Si](F)(F)F", "free_energy_at_25_C_kJ_per_mol": {"ωB97M-V": 1.5, "PBE0-D3(BJ)": 1.7, "r²SCAN-D4": 0.1, "LC-ωPBE-D3(BJ)": 3.7, "CCSD(T)": 4.0, "ωB97M-V in C-PCM": 2.2}, "energy_without_thermal_terms_by_ωB97M-V_kJ_per_mol": 16.2}, "other_saddles_or_held_points": {"about": "These are the structures' own B3LYP-D4 energies, with no thermal terms, above the reactants' complex. None is on the paths above.", "list": [{"between": ["intermediate 4", "intermediate 2"], "is_a_saddle": true, "energy_kJ_per_mol": -65.1, "changing_bonds_ang": ["O–H 1.28", "O–H 1.62", "O–H 1.15"]}, {"between": ["intermediate 1", "an adduct"], "is_a_saddle": true, "energy_kJ_per_mol": -52.8, "changing_bonds_ang": ["O–H 1.08", "O–H 1.32", "O–H 1.12", "O–H 1.39"]}, {"between": ["the products' complex", "intermediate 2"], "is_a_saddle": true, "energy_kJ_per_mol": -47.5, "changing_bonds_ang": ["Si–O 1.86", "O–H 1.49", "O–H 1.05", "O–H 1.14", "O–H 1.29", "O–H 1.04", "O–H 1.48"]}, {"between": ["the products' complex", "an adduct"], "is_a_saddle": true, "energy_kJ_per_mol": -40.4, "changing_bonds_ang": ["Si–O 1.91", "O–H 1.24", "O–H 1.18"]}]}, "starts_in_the_search": 8082, "series": ["Si–OSiH₃, with OH or F on the centre, in which what changes is the number of F groups on the centre", "Si–OSiH₃, with F or OSiH₃ on the centre, in which what changes is the number of OSiH₃ groups on the centre", "SiF₃ bound to another Si through O, in which what changes is the group that leaves", "Si–OSiH₃, with F or CH₃ on the centre, in which what changes is the number of CH₃ groups on the centre", "SiF₃ bound to SiH₃ through a bridge, in which what changes is the bridge", "SiF₃–OSiH₃ with each etchant"], "structures_ang": {"the separate cluster": ["F -0.840 -1.371 2.127", "Si -1.008 -0.107 1.184", "F -0.867 1.173 2.108", "F -2.503 -0.129 0.655", "O 0.038 -0.112 0.014", "Si 1.081 0.096 -1.262", "H 1.416 1.532 -1.351", "H 0.395 -0.367 -2.486", "H 2.287 -0.714 -0.989"], "the reactants' complex": ["F 0.184 -2.459 -0.190", "Si 1.573 -1.702 -0.132", "F 2.310 -2.293 1.152", "F 2.471 -2.208 -1.342", "O 1.501 -0.128 -0.001", "Si 1.528 1.349 -0.774", "O 0.178 -0.926 -2.545", "O -2.210 -0.285 -1.447", "O -0.236 -1.095 2.695", "O -0.735 2.330 1.887", "O -1.898 0.124 1.064", "H 2.379 1.246 -1.979", "H 0.159 1.763 -1.128", "H 2.127 2.300 0.186", "H 0.363 -0.319 -3.275", "H -2.093 -0.106 -0.435", "H -2.575 0.534 -1.811", "H -0.882 -0.639 2.063", "H 0.457 -0.437 2.849", "H -0.712 -0.652 -2.197", "H -1.188 1.483 1.563", "H -2.775 0.097 1.473", "H 0.073 2.022 2.323"], "held point 1": ["F -0.214 0.657 1.748", "Si 0.478 -0.706 2.161", "F 0.032 -0.978 3.661", "F 2.041 -0.443 2.208", "O 0.079 -1.922 1.247", "Si 0.182 -2.950 -0.059", "O 2.170 2.324 -0.085", "O -2.854 -0.329 0.014", "O 1.386 -0.172 -1.037", "O -0.460 3.158 -0.597", "O -0.984 0.770 -1.454", "H 1.600 -3.149 -0.420", "H -0.404 -4.229 0.400", "H -0.604 -2.413 -1.184", "H 1.280 2.731 -0.196", "H -2.134 0.103 -0.556", "H -2.849 0.174 0.841", "H 0.447 0.165 -1.269", "H 1.752 -0.512 -1.865", "H 2.026 1.410 -0.423", "H -0.713 2.228 -0.945", "H -1.254 0.791 -2.383", "H -1.003 3.292 0.193"], "intermediate 1": ["F -0.997 -0.376 2.087", "Si -1.779 0.065 0.615", "F -3.211 0.001 1.419", "F -2.632 0.499 -0.802", "O -1.203 -1.322 -0.096", "Si -1.299 -1.977 -1.602", "O 1.761 -0.672 1.890", "O -0.934 1.496 0.528", "O 2.359 -0.458 -0.796", "O 0.722 1.572 -1.663", "O 1.132 1.986 2.297", "H -0.449 -3.193 -1.599", "H -2.692 -2.369 -1.935", "H -0.795 -1.046 -2.641", "H 0.793 -0.787 1.951", "H 2.197 -1.245 -1.338", "H -0.256 1.661 1.227", "H 1.526 1.085 2.197", "H 1.766 0.242 -1.168", "H 0.066 1.603 -0.925", "H 0.208 1.306 -2.441", "H 1.763 2.588 1.873", "H 1.953 -0.660 0.921"], "saddle 1": ["F 1.354 1.053 -0.048", "Si 0.985 -0.471 0.556", "F 1.770 -0.056 1.977", "F 0.260 -1.748 1.410", "O 2.229 -1.340 -0.162", "Si 2.455 -1.962 -1.656", "O -0.267 -0.564 -0.614", "O -2.498 -1.273 2.173", "O -0.760 0.842 1.782", "O -1.317 1.431 -2.041", "O -1.654 2.897 0.227", "H 2.319 -0.926 -2.713", "H 3.829 -2.520 -1.716", "H 1.489 -3.054 -1.948", "H -0.876 -1.301 -0.473", "H -1.980 -0.443 2.070", "H -1.828 -1.948 1.982", "H -0.346 1.208 2.578", "H -1.063 1.626 1.254", "H -0.888 0.675 -1.552", "H -0.641 1.753 -2.655", "H -1.047 3.653 0.230", "H -1.527 2.468 -0.659"], "intermediate 2": ["F 0.828 -0.248 -2.167", "Si -0.642 0.119 -1.409", "F -0.869 1.499 -2.367", "F -1.459 -0.847 -2.560", "O 0.226 0.991 -0.163", "Si -0.301 2.052 0.965", "O -2.128 0.313 -0.505", "O -2.180 -1.357 1.580", "O 2.904 0.555 -0.091", "O -0.325 -1.538 -0.423", "O 2.191 -2.039 0.284", "H 0.907 2.701 1.543", "H -1.030 1.395 2.081", "H -1.168 3.119 0.402", "H -2.909 0.138 -1.047", "H -2.326 -0.626 0.922", "H 3.213 1.004 0.709", "H -1.855 -0.914 2.378", "H 1.938 0.776 -0.159", "H -0.868 -1.620 0.399", "H 2.635 -2.604 -0.367", "H 2.592 -1.140 0.167", "H 0.626 -1.730 -0.172"], "saddle 2": ["F -0.413 0.940 -2.755", "Si -0.913 0.054 -1.362", "F -2.165 1.226 -1.115", "F -2.005 -0.848 -2.352", "O 0.162 1.042 -0.322", "Si -0.086 2.601 0.122", "O -1.403 -0.886 0.040", "O -0.756 -0.864 2.591", "O 1.567 -0.278 1.436", "O 0.401 -1.118 -1.712", "O 1.783 -2.219 0.027", "H 1.162 3.053 0.796", "H -1.192 2.765 1.102", "H -0.331 3.510 -1.026", "H -2.047 -1.565 -0.201", "H -1.083 -0.846 1.640", "H 0.815 -0.499 2.057", "H -1.186 -0.113 3.028", "H 1.095 0.287 0.737", "H 0.946 -0.817 -2.452", "H 2.687 -2.338 -0.306", "H 1.760 -1.296 0.795", "H 1.204 -1.792 -0.766"], "intermediate 3": ["F -0.623 0.768 -2.545", "Si -1.194 0.104 -1.059", "F -2.255 1.468 -0.915", "F -2.403 -0.744 -1.952", "O 0.081 1.058 -0.185", "Si 0.061 2.688 0.044", "O -1.843 -0.529 0.472", "O -0.323 -1.525 2.332", "O 1.615 -0.223 1.303", "O -0.093 -1.260 -1.178", "O 2.419 -1.720 -0.638", "H 1.390 3.045 0.610", "H -0.968 3.122 1.023", "H -0.121 3.449 -1.215", "H -2.502 0.071 0.847", "H -0.274 -2.484 2.204", "H 0.937 -0.818 1.803", "H -0.957 -1.182 1.616", "H 0.982 0.353 0.674", "H -0.511 -1.992 -1.649", "H 3.006 -1.263 -1.260", "H 2.094 -0.830 0.640", "H 1.482 -1.557 -0.971"], "saddle 3": ["F -0.399 1.069 -2.483", "Si -1.163 0.266 -1.153", "F -2.221 1.618 -1.022", "F -2.247 -0.488 -2.248", "O 0.065 1.155 -0.086", "Si 0.946 2.474 -0.583", "O -1.946 -0.445 0.254", "O -0.984 -1.545 2.418", "O 1.064 -0.058 1.754", "O -0.039 -1.078 -1.255", "O 2.282 -1.506 -0.068", "H 0.085 3.540 -1.142", "H 2.014 2.122 -1.549", "H 1.603 2.993 0.645", "H -2.708 0.085 0.525", "H -0.822 -2.489 2.269", "H 0.347 -0.661 2.131", "H -1.400 -1.202 1.565", "H 0.534 0.544 0.891", "H -0.463 -1.870 -1.611", "H 1.420 -1.400 -0.573", "H 1.660 -0.668 1.221", "H 2.372 -2.457 0.098"], "intermediate 4": ["F 0.079 0.653 -2.586", "Si -0.971 0.075 -1.390", "F -1.817 1.567 -1.448", "F -2.001 -0.613 -2.543", "O 0.196 1.106 -0.113", "Si 0.020 2.743 0.209", "O -1.931 -0.438 -0.024", "O -0.845 -1.506 2.186", "O 1.519 -0.270 1.612", "O 0.058 -1.303 -1.195", "O 2.663 -1.423 -0.610", "H -1.273 3.038 0.864", "H 0.175 3.521 -1.036", "H 1.119 3.078 1.146", "H -2.657 0.169 0.176", "H -0.921 -2.467 2.094", "H 0.767 -0.848 1.896", "H -1.291 -1.129 1.376", "H 0.735 0.559 0.565", "H -0.311 -1.952 -0.581", "H 1.716 -1.395 -0.922", "H 2.052 -0.809 0.982", "H 2.920 -2.356 -0.657"], "saddle 4": ["F -0.169 -3.379 -0.197", "Si -0.551 -1.781 0.079", "F 0.730 -1.171 -0.883", "F -1.864 -2.087 1.093", "O -1.079 0.461 0.453", "Si -2.358 1.156 -0.353", "O -1.651 -1.546 -1.206", "O 2.555 0.076 1.870", "O 1.289 1.280 -1.973", "O 0.460 -1.524 1.444", "O 1.050 2.044 0.689", "H -3.588 0.395 -0.054", "H -2.509 2.541 0.166", "H -2.140 1.246 -1.816", "H -1.213 -1.303 -2.032", "H 3.298 -0.219 1.322", "H 1.818 -0.569 1.682", "H 1.105 0.367 -1.669", "H 2.167 1.238 -2.380", "H -0.008 -1.655 2.280", "H -0.284 1.051 0.619", "H 1.258 1.947 -0.268", "H 1.685 1.432 1.136"], "the products' complex": ["F -0.116 1.057 2.509", "Si -1.281 1.007 1.283", "F -2.466 1.009 0.002", "F -0.634 2.361 0.611", "O 1.906 -0.888 0.832", "Si 2.920 0.243 1.485", "O -0.684 -0.464 0.783", "O 1.741 -1.746 -1.792", "O -1.044 -1.548 -1.682", "O -2.487 1.174 2.420", "O -1.894 0.937 -2.662", "H 2.624 1.605 0.974", "H 4.288 -0.149 1.070", "H 2.850 0.257 2.968", "H -0.970 -0.834 -0.093", "H 2.064 -2.658 -1.851", "H 0.916 -0.728 0.889", "H 1.909 -1.474 -0.859", "H -1.304 -0.750 -2.193", "H -3.378 1.201 2.042", "H -2.713 0.948 -3.179", "H -0.073 -1.645 -1.820", "H -2.176 1.085 -1.734"], "held point 2": ["F -0.309 1.333 1.337", "Si -0.546 -0.117 1.927", "F -0.186 -0.021 3.471", "F 0.521 -1.101 1.294", "O -2.030 -0.621 1.752", "Si -3.344 -1.127 0.861", "O 2.274 0.761 -1.188", "O 3.040 0.996 1.306", "O -1.256 -0.270 -1.361", "O 1.222 -1.538 -1.760", "O 0.148 2.135 -1.744", "H -4.349 -1.554 1.860", "H -2.959 -2.272 0.014", "H -3.870 0.002 0.069", "H 3.016 0.972 -1.772", "H 3.038 0.097 1.664", "H 2.753 0.890 0.338", "H -0.461 -0.835 -1.486", "H -0.889 0.636 -1.467", "H 1.689 -0.655 -1.535", "H 1.442 -2.131 -1.027", "H 1.020 1.642 -1.527", "H 0.035 2.776 -1.028"], "intermediate 5": ["F -0.116 1.736 2.434", "Si -0.745 1.327 0.988", "F -2.194 2.085 1.389", "F -1.500 -0.125 0.941", "O -0.556 2.199 -0.389", "Si -1.419 3.341 -1.218", "O 1.336 -0.521 -1.643", "O 1.484 -2.730 -0.397", "O -1.160 -2.830 -0.206", "O 0.834 0.519 0.631", "O 1.667 -1.565 1.855", "H -2.751 2.815 -1.600", "H -1.582 4.567 -0.402", "H -0.643 3.658 -2.438", "H 0.562 -0.562 -2.224", "H 2.060 -3.458 -0.669", "H 1.435 -1.471 -1.237", "H -1.325 -1.947 0.161", "H -0.162 -2.869 -0.300", "H 0.988 0.189 -0.334", "H 1.135 -0.266 1.226", "H 1.644 -2.133 0.987", "H 1.008 -1.959 2.445"], "saddle 5": ["F -0.079 1.994 2.202", "Si -0.751 1.405 0.836", "F -2.189 2.215 1.200", "F -1.527 -0.033 0.988", "O -0.624 2.119 -0.640", "Si -1.488 3.218 -1.519", "O 1.178 -0.746 -1.529", "O 1.350 -2.777 -0.187", "O -1.282 -2.871 0.296", "O 0.791 0.555 0.514", "O 1.666 -1.412 2.006", "H -0.769 3.399 -2.801", "H -2.858 2.720 -1.788", "H -1.561 4.517 -0.808", "H 0.378 -0.809 -2.072", "H 1.914 -3.482 -0.534", "H 1.281 -1.729 -0.992", "H -1.419 -1.938 0.527", "H -0.305 -2.926 0.100", "H 0.921 0.041 -0.447", "H 1.123 -0.110 1.197", "H 1.649 -2.033 1.205", "H 2.600 -1.317 2.247"]}, "run_times": ["search by a learned potential (OrbMol-v2) plus a model of solvation, 2 runs (14 to 23 atoms): 384 to 1,271 s each on 16 vCPUs (AMD EPYC).", "convergence of saddles, with the descents to their ends, by B3LYP-D4 in C-PCM water, in PySCF, 11 runs (23 atoms): 300 to 683 s each on 8 vCPUs (AMD EPYC, Intel Xeon).", "relaxation of the lowest candidates by B3LYP-D4 in C-PCM water, in PySCF, 7 runs (23 atoms): 297 to 475 s each on 8 vCPUs (AMD EPYC, Intel Xeon).", "vibrations by B3LYP-D4 in C-PCM water, in PySCF, 14 runs (23 atoms): 384 to 975 s each on 16 vCPUs (AMD EPYC, Intel Xeon).", "def2-TZVPD single points in PySCF, in four functionals in SMD water, and in ωB97M-V also in C-PCM and a vacuum, 23 runs (3 to 23 atoms): 18 to 949 s each on 4 vCPUs (AMD EPYC, Intel Xeon).", "search by a learned potential (OrbMol-v2) plus a model of solvation, 4 runs (3 to 9 atoms): 10 to 175 s each on 4 vCPUs (AMD EPYC).", "relaxation of the lowest candidates by B3LYP-D4 in C-PCM water, in PySCF, 5 runs (3 to 14 atoms): 16 to 142 s each on 4 vCPUs (AMD EPYC).", "vibrations by B3LYP-D4 in C-PCM water, in PySCF, 5 runs (3 to 14 atoms): 7 to 258 s each on 4 vCPUs (AMD EPYC, Intel Xeon).", "search by a learned potential (OrbMol-v2) plus a model of solvation, with no result as it stopped with an error: 64 s on 16 vCPUs (AMD EPYC)."]}